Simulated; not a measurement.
{"formula": "InP", "crystal": "InP", "space_group": "F-43m", "property": "how much a point defect lowers the lattice thermal conductivity", "of": {"defect": "Pt between the atoms", "charge": 0, "unpaired_electrons": 0, "masses_amu": {"Pt": 195.1}, "1e20_per_cm3_as_percent_of_the_atoms": 0.26}, "series": ["Defects between the atoms in InP, at a charge of 0, as scatterers of heat", "Pt between the atoms in InP, at each charge, as a scatterer of heat", "Pt between the atoms in different crystals, at a charge of 0, as a scatterer of heat"], "method": {"programs": "VASP 6.6.1 for the forces, phono3py 4.13 for three-phonon scattering and the Boltzmann equation, FourPhonon 1.3 for four-phonon scattering, and our own scripts for the sum over the three lowest branches, isotope scattering (by Tamura's formula), relaxations, force constants and T-matrix", "steps": ["The defect's spin and starting structure were taken from a separate search of ours in VASP, among several structures. By that search's energies in r²SCAN+rVV10, set against HSE06's band edges, this is its stable charge for Fermi levels from 0.46 to 1.42 eV above the valence-band top, in a gap of 1.42 eV.", "It was relaxed in r²SCAN in supercells of 64 and 216 sites, and from r²SCAN's structure in HSE06 and in PBEsol in 64, each at that method's own lattice constants. Since one k-point can distort a defect in the small supercell, r²SCAN relaxed it there with 4 symmetric ones, and the force that one alone then leaves was taken out of the other two methods' relaxations. Its distances and stretching constants are given for the large supercell in r²SCAN, and for the small one in the other two.", "In each of those, force constants were calculated for the guest and its first neighbours, and for any far-moved or spin-bearing atoms and their neighbours, by moves of ±0.02 Å, with symmetry used for equivalent atoms. In r²SCAN's small supercell that was done for the nearest 15 atoms, out to about the second neighbours, and every method takes the outer ones' part from there. HSE06 and PBEsol take the change from the small supercell to the large one from r²SCAN. Further out, to about 12 Å, the change in the force constants comes from the defect's strain and the pure crystal's third-order constants.", "Each phonon's rate of scattering is the T-matrix's, which holds to all orders for one defect in an endless crystal (after Mingo and others, 2010). It's averaged over the defect's orientations, multiplied by the concentration, and added to the phonon's other rates. A rate that is given for a frequency is a weighted mean over the phonons within about 12% of it, each scaled to it as the fourth power (or within about 20% and as the square, for the pure crystal's). So near a sharp resonance it can be far from the rate at that very frequency. Mass and bonds interfere, so their separate parts don't add up to the whole. A resonance here is a frequency at which one scattering channel's phase shift rises through an odd multiple of π/2, where that channel scatters as strongly as it can. It may be sharp or very broad, and is counted only if the shift goes on by at least 0.1π before it falls back. The shifts are found with the crystal's spectrum smoothed over about 0.2% of its highest frequency, so a resonance that needs a sharper feature of that spectrum, such as a flat band's edge, isn't counted. In 200 tests on coarser grids of frequencies and wavevectors, 96% gave the same result within 3%. In the others the lowest resonance moved by up to 60%, or was found on only one grid.", "The pure crystal was relaxed in each method, at 0 K and with no thermal expansion. HSE06's was relaxed in r²SCAN with the hybrid's change in the forces and stress added, as found in a supercell of 64 atoms.", "Its harmonic force constants come from moving each atom by ±0.02 Å, in r²SCAN in a supercell of 216 atoms. HSE06's and PBEsol's are those, plus the method's own difference from r²SCAN in 64 atoms. Each supercell has one k-point, away from Γ, and a cutoff of 420 eV. The host's In has its d shell in the PAW core. The dipoles' long-range part has VASP's Born charges in PBEsol, and the electronic permittivity in r²SCAN from our DFT code. It's multiplied by 1.01 in HSE06 and 0.87 in PBEsol, as fitted to their distant force constants.", "Its third- and fourth-order constants were fitted to the forces in small, randomly shaken supercells, in r²SCAN and in PBEsol. HSE06 has no fit of its own. It takes r²SCAN's, with the third order multiplied by 1.04, the ratio of the two methods' cubic forces in one shaken supercell.", "The conductivity is the lattice's alone, with three-phonon, four-phonon and natural isotope scattering, and is a mean over directions unless one is named. Relaxation times were summed over a mesh of 29,791 wavevectors, except in the three lowest branches, which our own script summed over 6,000 distinct ones that crowd towards Γ. There the three- and four-phonon rates are interpolated, with the three-phonon ones near Γ calculated on meshes two and four times as fine. For longer waves than were calculated, both are taken to fall as the square of the frequency. What the full solution of the Boltzmann equation adds to the relaxation times' result was taken from a mesh of 9,261 wavevectors, and the tunnelling between branches was added."], "known_error": "This method missed our pass mark against measurements at 300 K. For 11 impurities that give few free carriers, r²SCAN's added thermal resistivity is typically off by a factor of 1.6, either way, where the mark was 1.5. The worst three are off by 2.5 to 3, and the conductivity itself typically by 22%. Of 21 pairs of their samples that differ clearly, 15 are in the right order. A twelfth impurity gave no result. No interstitial is in that check. The change in the force constants is cut off beyond the nearest atoms, in every method alike. Against r²SCAN's own forces for a frozen sound wave, on ten dopants, that put the bonds' part of the scattering off by about 10% in the middle of the acoustic band, and by a typical factor of 1.5 (2.7 at worst) at the lowest frequencies tested, either way. Against published calculations of 12 defects, r²SCAN's added resistivity is within 40% for nine. For three shallow dopants it's about two to four times smaller than theirs, which we haven't explained."}, "results": {"r²SCAN": {"mean_conductivity_at_300_K_W_per_m_K": {"pure": 63.4, "1e17 per cm³": 62.0, "1e18 per cm³": 53.5, "1e19 per cm³": 31.5, "1e20 per cm³": 11.4, "1e21 per cm³": 3.29}, "defects_per_cm3_that_lower_it_by": {"a tenth": 5.4e+17, "half": 9.8e+18}, "with_1e20_defects_per_cm3": {"fall_at_300_K_percent": 82, "added_thermal_resistivity_at_300_K_m_K_per_kW": 72, "conductivity_at_300_K_with_part_of_the_scattering_W_per_m_K": {"the change of the bonds alone, as if the guest had no mass": 13.6}, "other_conductivities_W_per_m_K": {"at 200 K": {"pure": 114, "with_defects": 14.3}, "at 400 K": {"pure": 41.8, "with_defects": 9.64}, "at 600 K": {"pure": 23.1, "with_defects": 7.45}, "with boundaries that limit free paths to 20 nm, at 300 K": {"pure": 5.05, "with_defects": 3.05}, "with boundaries that limit free paths to 100 nm, at 300 K": {"pure": 14.2, "with_defects": 5.25}, "with boundaries that limit free paths to 1000 nm, at 300 K": {"pure": 36.9, "with_defects": 7.33}}, "below_which_half_of_the_heat_is_carried_by_relaxation_times_at_300_K": {"frequency_THz": {"pure": 1.5}, "free_path_nm": {"pure": 620}}, "mean_scattering_rates_of_phonons_at_300_K_per_ns": {"0.5 THz": {"by_the_defects": 13, "by_their_bonds_alone": 1.0, "in_the_pure_crystal": 1.2}, "1 THz": {"by_the_defects": 37, "by_their_bonds_alone": 130, "in_the_pure_crystal": 5.0}, "1.5 THz": {"by_the_defects": 100, "by_their_bonds_alone": 91, "in_the_pure_crystal": 5.9}, "2 THz": {"by_the_defects": 79, "by_their_bonds_alone": 72, "in_the_pure_crystal": 20}}}, "lowest_resonance": {"frequency_THz": 0.58}, "the_guest's_neighbours": [{"to": "2 P", "distance_Å": 2.38, "stretching_constant_eV_per_Å2": 5.5}, {"to": "1 In", "distance_Å": 2.57, "stretching_constant_eV_per_Å2": 8.2}, {"to": "1 P", "distance_Å": 2.71, "stretching_constant_eV_per_Å2": -0.1}, {"to": "2 In", "distance_Å": 2.76, "stretching_constant_eV_per_Å2": 3.0}], "principal_stiffnesses_against_moving_that_atom_alone_eV_per_Å2": {"Pt": [2.9, 7.6, 8.4]}}, "HSE06": {"mean_conductivity_at_300_K_W_per_m_K": {"pure": 70.2, "1e17 per cm³": 68.4, "1e18 per cm³": 58.7, "1e19 per cm³": 34.8, "1e20 per cm³": 12.9, "1e21 per cm³": 3.93}, "defects_per_cm3_that_lower_it_by": {"a tenth": 5.1e+17, "half": 9.7e+18}, "with_1e20_defects_per_cm3": {"fall_at_300_K_percent": 82, "added_thermal_resistivity_at_300_K_m_K_per_kW": 63, "conductivity_at_300_K_with_part_of_the_scattering_W_per_m_K": {"the change of the bonds alone, as if the guest had no mass": 16.2}, "other_conductivities_W_per_m_K": {"at 200 K": {"pure": 124, "with_defects": 16.4}, "at 400 K": {"pure": 46.4, "with_defects": 10.9}, "at 600 K": {"pure": 26.5, "with_defects": 8.37}, "with boundaries that limit free paths to 20 nm, at 300 K": {"pure": 5.17, "with_defects": 3.14}, "with boundaries that limit free paths to 100 nm, at 300 K": {"pure": 14.8, "with_defects": 5.52}, "with boundaries that limit free paths to 1000 nm, at 300 K": {"pure": 39.8, "with_defects": 7.9}}, "below_which_half_of_the_heat_is_carried_by_relaxation_times_at_300_K": {"frequency_THz": {"pure": 1.6}, "free_path_nm": {"pure": 690}}, "mean_scattering_rates_of_phonons_at_300_K_per_ns": {"0.5 THz": {"by_the_defects": 2.1, "by_their_bonds_alone": 0.37, "in_the_pure_crystal": 1.1}, "1 THz": {"by_the_defects": 29, "by_their_bonds_alone": 68, "in_the_pure_crystal": 4.9}, "1.5 THz": {"by_the_defects": 98, "by_their_bonds_alone": 96, "in_the_pure_crystal": 4.6}, "2 THz": {"by_the_defects": 80, "by_their_bonds_alone": 75, "in_the_pure_crystal": 17}}}, "lowest_resonance": {"frequency_THz": 0.67}, "the_guest's_neighbours": [{"to": "2 P", "distance_Å": 2.38, "stretching_constant_eV_per_Å2": 5.5}, {"to": "1 In", "distance_Å": 2.56, "stretching_constant_eV_per_Å2": 8.2}, {"to": "1 P", "distance_Å": 2.69, "stretching_constant_eV_per_Å2": 0.1}, {"to": "2 In", "distance_Å": 2.75, "stretching_constant_eV_per_Å2": 3.1}], "principal_stiffnesses_against_moving_that_atom_alone_eV_per_Å2": {"Pt": [2.8, 7.1, 8.0]}}, "PBEsol": {"mean_conductivity_at_300_K_W_per_m_K": {"pure": 52.4, "1e17 per cm³": 51.7, "1e18 per cm³": 46.7, "1e19 per cm³": 29.4, "1e20 per cm³": 11.6, "1e21 per cm³": 4.09}, "defects_per_cm3_that_lower_it_by": {"a tenth": 9e+17, "half": 1.4e+19}, "with_1e20_defects_per_cm3": {"fall_at_300_K_percent": 78, "added_thermal_resistivity_at_300_K_m_K_per_kW": 67, "conductivity_at_300_K_with_part_of_the_scattering_W_per_m_K": {"the change of the bonds alone, as if the guest had no mass": 14.7}, "other_conductivities_W_per_m_K": {"at 200 K": {"pure": 97.6, "with_defects": 15.3}, "at 400 K": {"pure": 34.2, "with_defects": 9.6}, "at 600 K": {"pure": 18.5, "with_defects": 7.14}, "with boundaries that limit free paths to 20 nm, at 300 K": {"pure": 4.65, "with_defects": 2.88}, "with boundaries that limit free paths to 100 nm, at 300 K": {"pure": 12.4, "with_defects": 4.91}, "with boundaries that limit free paths to 1000 nm, at 300 K": {"pure": 30.6, "with_defects": 6.87}}, "below_which_half_of_the_heat_is_carried_by_relaxation_times_at_300_K": {"frequency_THz": {"pure": 1.4}, "free_path_nm": {"pure": 630}}, "mean_scattering_rates_of_phonons_at_300_K_per_ns": {"0.5 THz": {"by_the_defects": 3.9, "by_their_bonds_alone": 0.32, "in_the_pure_crystal": 1.5}, "1 THz": {"by_the_defects": 33, "by_their_bonds_alone": 54, "in_the_pure_crystal": 4.5}, "1.5 THz": {"by_the_defects": 76, "by_their_bonds_alone": 110, "in_the_pure_crystal": 9.6}, "2 THz": {"by_the_defects": 85, "by_their_bonds_alone": 79, "in_the_pure_crystal": 27}}}, "lowest_resonance": {"frequency_THz": 0.62}, "the_guest's_neighbours": [{"to": "2 P", "distance_Å": 2.41, "stretching_constant_eV_per_Å2": 3.8}, {"to": "1 P", "distance_Å": 2.51, "stretching_constant_eV_per_Å2": 1.6}, {"to": "1 In", "distance_Å": 2.65, "stretching_constant_eV_per_Å2": 5.4}, {"to": "2 In", "distance_Å": 2.72, "stretching_constant_eV_per_Å2": 3.7}], "principal_stiffnesses_against_moving_that_atom_alone_eV_per_Å2": {"Pt": [2.5, 4.8, 4.8]}}}, "agreement": "At 300 K, 1e20 of these defects per cm³ lower the mean conductivity by 82% in r²SCAN, 82% in HSE06 and 78% in PBEsol. So the methods agree closely on the added resistivity, whose largest value is 1.14 times the smallest. The lowest resonance is at 0.58 THz in r²SCAN, 0.67 THz in HSE06 and 0.62 THz in PBEsol.", "structure": {"host": {"cell_in_Å": {"r²SCAN": {"a": 5.947}, "HSE06": {"a": 5.922}, "PBEsol": {"a": 5.932}}, "sites_in_r²SCAN": [["In", "4a", 0.0, 0.0, 0.0], ["P", "4c", 0.25, 0.25, 0.25]], "starting_structure": "a measured one from the Crystallography Open Database"}, "the_guest's_place_in_r²SCAN_as_fractions_of_the_cell": [0.581, 0.867, 0.919], "nearby_atoms_in_r²SCAN_in_Å_from_the_guest_with_x_along_a_and_y_in_the_plane_of_a_and_b": [["Pt", 0.0, 0.0, 0.0], ["P", 1.02, -0.67, 2.04], ["P", -2.04, -0.67, -1.02], ["In", -0.53, -2.45, 0.53], ["P", 1.0, 2.31, -1.0], ["In", 2.59, 0.81, 0.48], ["In", -0.48, 0.81, -2.59], ["In", -3.48, 0.81, 0.49], ["In", -0.49, 0.81, 3.48], ["P", -1.98, 2.29, 1.98], ["In", -0.49, 3.77, 0.49], ["P", 1.02, -3.77, -1.02], ["In", 2.45, -2.16, -2.45], ["P", 4.01, -0.7, -1.01], ["P", 1.01, -0.7, -4.01]]}, "notes": {"on all the methods": ["These values are for this defect alone, spread at random, with no clusters or precipitates. The higher concentrations may be far more than the crystal can dissolve.", "Spin–orbit coupling is left out.", "In r²SCAN, the added resistivity at 1e20 per cm³ changes by 3.9% without the finest mesh of wavevectors, by relaxation times, and by 1% if the second neighbours' own force constants come from the strain alone.", "In the small supercell, one k-point leaves a force of up to 0.12 eV/Å in r²SCAN on the structure that was relaxed with several. So the defect feels its periodic images strongly there, and the other methods' differences from r²SCAN are less sure.", "The pure crystal's own force constants and scattering rates were calculated once beforehand, in 161 core-hours, which the runs below leave out."], "on r²SCAN": ["The guest is held so loosely that it would move by 0.24 Å (root mean square) along its softest direction at 300 K, against 0.10 Å in the pure crystal. Harmonic force constants describe that poorly, so these values are rough."], "on HSE06": ["The guest is held so loosely that it would move by 0.22 Å (root mean square) along its softest direction at 300 K, against 0.10 Å in the pure crystal. Harmonic force constants describe that poorly, so these values are rough."], "on PBEsol": ["The guest is held so loosely that it would move by 0.25 Å (root mean square) along its softest direction at 300 K, against 0.11 Å in the pure crystal. Harmonic force constants describe that poorly, so these values are rough."]}, "run_times": ["r²SCAN relaxation in VASP, 3 runs (65 to 217 atoms): 564 to 1,418 s each on 32 vCPUs (AMD EPYC, Intel Xeon).", "r²SCAN relaxation in VASP (65 atoms): 81 s on 16 vCPUs (AMD EPYC).", "r²SCAN force constants in VASP, 2 runs (65 atoms): 269 to 2,152 s each on 16 vCPUs (AMD EPYC, Intel Xeon).", "the change in the force constants, and the supercell's stability, 4 runs: 1 to 2 s each on 4 vCPUs (AMD EPYC).", "r²SCAN force constants in VASP, 5 runs (217 atoms): 1,465 to 2,097 s each on 32 vCPUs (AMD EPYC, Intel Xeon).", "the T-matrix, and the Boltzmann equation in phono3py, 3 runs: 308 to 342 s each on 16 vCPUs (AMD EPYC).", "the scattering's phase shifts, for any resonances, 3 runs: 54 to 78 s each on 16 vCPUs (AMD EPYC).", "HSE06 relaxation in VASP (65 atoms): 1,201 s on 16 vCPUs (Intel Xeon).", "HSE06 force constants in VASP, 2 runs (65 atoms): 1,348 to 2,702 s each on 16 vCPUs (AMD EPYC, Intel Xeon).", "PBEsol relaxation in VASP (65 atoms): 304 s on 16 vCPUs (AMD EPYC).", "PBEsol force constants in VASP (65 atoms): 399 s on 16 vCPUs (AMD EPYC)."]}